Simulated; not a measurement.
{"material": "amorphous B₀.₆Hf₀.₄O₁.₄₆N₀.₁₆ on Si", "family": "amorphous insulators on silicon, germanium and other cubic channels", "design": {"channel": "Si", "host": "B", "guest": "Hf", "share": 0.4, "nitrogen": 0.1}, "what": "one periodic stack of amorphous B₀.₆Hf₀.₄O₁.₄₆N₀.₁₆ and Si(001), with two interfaces", "formula": "Hf20B30N10O86Si88", "method": "A stack is periodic, with two abrupt interfaces on Si(001), and has no native oxide, interlayer, hydrogen or fixed charge. The insulator has just enough extra anions to take the electrons of the faces' cut bonds. The insulator was melted and quenched between the faces by the learned potential PET-MAD, with every mass set to 25 u, under restraints that keep the channel whole, its back bonds free of anions, the anions apart and the film unpolarised. Then r²SCAN relaxed it for up to about eight steps at one k-point, with the channel's inner planes held, and lined up the two sides by the potentials at their atoms. The insulator's edges are medians over 6 cells of the glass alone, which PET-MAD quenched and r²SCAN relaxed. They are from PBE0 with 1/ε∞ of exact exchange, in one snapshot of PET-MAD's zero-point and 300 K vibrations. The channel's edges are HSE06's at r²SCAN's lattice, with the valence edge raised as spin–orbit coupling raises r²SCAN's. The code is our DFT code, but for the channel's lattice and spin–orbit shift and the glass's ε∞, which are VASP's.", "check_against_measurements": {"summary": "This method failed its check, against internal photoemission from one group on 12 channels and photoemission from seven groups on silicon. Between channels, a change in the insulator's conduction edge over the channel's valence edge was 0.68 eV off (root mean square), where 0.5 was allowed and predicting no change gives 0.70. A change of insulator was 0.69 eV off for electrons, against 0.64, and 0.87 for holes, against 0.92. Without silica, both were about twice as far off as predicting no change. Against internal photoemission, the conduction edges of insulators other than silica lay 0.5 eV too low on silicon, on average, and 0.5 eV too high on germanium. Barriers for holes were 0.7 eV too high on average, and Al₂O₃'s and HfO₂'s on silicon 0.9 to 2.3 eV too high. Nine of the alloy channels weren't compared, SiGe among them. The channel's gap, which the barrier for electrons subtracts, is unchecked, as are the density, the permittivity and the bonds.", "properties": {}}, "caveats": ["The potential feels no long-range field, and it sets where the ions near the interface end up, and so the interface's dipole. Melting eight pairs again in r²SCAN moved their mean barriers by up to 0.7 eV, and the standard errors leave that out.", "A stack has a gap if r²SCAN gives it over 0.3 eV at its one k-point. The others are averaged in, and the mean is unsound if they are the majority.", "By our own rule, a cell is partly crystallised if its cations' strongest Bragg peak is over half a perfect crystal's. Glassy ones have 0.15 to 0.4 of it, and some lie between.", "The hybrid's gaps of these glasses can miss those of real films by about 2 eV either way. Silica's is 9.9 eV against a measured 8.9 (Afanas'ev and Stesmans, 2000)."], "this_stack": {"electron_barrier_ev": 1.694, "hole_barrier_ev": 3.936, "r2scan_gap_at_one_k_point_ev": 1.206}, "mean_of_all_stacks": {"electron_barrier_ev": 1.865, "hole_barrier_ev": 3.765, "percent_with_a_gap": 90.0}, "partly_crystallised": false, "strongest_bragg_peak_of_the_cations": 0.156, "mean_atom_of_the_channel_faces": {"bonds_to_insulator_anions": 2.0, "bonds_to_insulator_cations": 0.0, "bonds_along_the_face": 0.0, "share_with_under_four_bonds": 0.0}, "largest_force_left_ev_angstrom": 0.383, "quench_ps": 14.4, "structure_from_learned_potential": {"lattice_angstrom": [[10.88, 0.0, 0.0], [0.0, 10.88, 0.0], [0.0, 0.0, 33.152]], "sites_fractional": [["Si", 0.9762, 0.9824, 0.4185], ["Si", 0.2699, 0.2908, 0.404], ["Si", 0.0394, 0.509, 0.41], ["Si", 0.2251, 0.7344, 0.4115], ["Si", 0.5251, 0.0109, 0.416], ["Si", 0.7291, 0.226, 0.4065], ["Si", 0.4902, 0.4771, 0.4043], ["Si", 0.7734, 0.7708, 0.4093], ["Si", 0.1307, 0.3838, 0.362], ["Si", 0.3761, 0.1206, 0.3739], ["Si", 0.1164, 0.8769, 0.3721], ["Si", 0.3758, 0.6302, 0.3707], ["Si", 0.6241, 0.3652, 0.3648], ["Si", 0.8824, 0.1226, 0.3714], ["Si", 0.6267, 0.8758, 0.3696], ["Si", 0.8805, 0.6175, 0.3732], ["Si", 0.9999, 0.248, 0.3282], ["Si", 0.2475, 0.9995, 0.3311], ["Si", 0.9983, 0.7482, 0.3296], ["Si", 0.2589, 0.5097, 0.3257], ["Si", 0.4934, 0.242, 0.3275], ["Si", 0.7527, 0.0023, 0.3288], ["Si", 0.5016, 0.7512, 0.3289], ["Si", 0.7522, 0.5001, 0.3292], ["Si", 0.125, 0.125, 0.2871], ["Si", 0.375, 0.375, 0.2871], ["Si", 0.125, 0.625, 0.2871], ["Si", 0.375, 0.875, 0.2871], ["Si", 0.625, 0.125, 0.2871], ["Si", 0.875, 0.375, 0.2871], ["Si", 0.625, 0.625, 0.2871], ["Si", 0.875, 0.875, 0.2871], ["Si", 0.0, 0.0, 0.2461], ["Si", 0.25, 0.25, 0.2461], ["Si", 0.0, 0.5, 0.2461], ["Si", 0.25, 0.75, 0.2461], ["Si", 0.5, 0.0, 0.2461], ["Si", 0.75, 0.25, 0.2461], ["Si", 0.5, 0.5, 0.2461], ["Si", 0.75, 0.75, 0.2461], ["Si", 0.125, 0.375, 0.2051], ["Si", 0.375, 0.125, 0.2051], ["Si", 0.125, 0.875, 0.2051], ["Si", 0.375, 0.625, 0.2051], ["Si", 0.625, 0.375, 0.2051], ["Si", 0.875, 0.125, 0.2051], ["Si", 0.625, 0.875, 0.2051], ["Si", 0.875, 0.625, 0.2051], ["Si", 0.0, 0.25, 0.1641], ["Si", 0.25, 0.0, 0.1641], ["Si", 0.0, 0.75, 0.1641], ["Si", 0.25, 0.5, 0.1641], ["Si", 0.5, 0.25, 0.1641], ["Si", 0.75, 0.0, 0.1641], ["Si", 0.5, 0.75, 0.1641], ["Si", 0.75, 0.5, 0.1641], ["Si", 0.125, 0.125, 0.1231], ["Si", 0.375, 0.375, 0.1231], ["Si", 0.125, 0.625, 0.1231], ["Si", 0.375, 0.875, 0.1231], ["Si", 0.625, 0.125, 0.1231], ["Si", 0.875, 0.375, 0.1231], ["Si", 0.625, 0.625, 0.1231], ["Si", 0.875, 0.875, 0.1231], ["Si", 0.9969, 0.0036, 0.0859], ["Si", 0.2515, 0.2494, 0.0809], ["Si", 0.0037, 0.4993, 0.0813], ["Si", 0.2507, 0.752, 0.0808], ["Si", 0.4949, 0.0012, 0.0777], ["Si", 0.7477, 0.2489, 0.0835], ["Si", 0.5053, 0.4981, 0.0826], ["Si", 0.7454, 0.7502, 0.0788], ["Si", 0.1326, 0.3776, 0.0392], ["Si", 0.3632, 0.1257, 0.0347], ["Si", 0.1187, 0.8893, 0.0445], ["Si", 0.382, 0.6214, 0.042], ["Si", 0.6318, 0.3733, 0.0412], ["Si", 0.8736, 0.1227, 0.0451], ["Si", 0.6236, 0.8819, 0.0343], ["Si", 0.875, 0.6162, 0.0394], ["Si", 0.9958, 0.2479, 0.0052], ["Si", 0.1838, 0.0427, 0.9962], ["Si", 0.9845, 0.7705, 0.0066], ["Si", 0.2868, 0.4759, 0.9977], ["Si", 0.4904, 0.2691, 0.9999], ["Si", 0.788, 0.9851, 0.9968], ["Si", 0.5045, 0.7373, 0.9971], ["Si", 0.7905, 0.4537, 0.998], ["O", 0.853, 0.2129, 0.6092], ["O", 0.8521, 0.465, 0.8547], ["O", 0.1023, 0.4838, 0.6109], ["Hf", 0.2936, 0.9399, 0.4926], ["O", 0.3239, 0.4754, 0.7786], ["B", 0.6723, 0.2774, 0.4789], ["O", 0.3796, 0.8444, 0.6271], ["B", 0.6, 0.6412, 0.4582], ["O", 0.9107, 0.0892, 0.5528], ["O", 0.2056, 0.279, 0.45], ["B", 0.0109, 0.5146, 0.6384], ["O", 0.6957, 0.1219, 0.571], ["B", 0.0065, 0.3952, 0.6999], ["O", 0.8728, 0.8726, 0.4261], ["O", 0.1131, 0.335, 0.7041], ["O", 0.5799, 0.5319, 0.4391], ["O", 0.0816, 0.7127, 0.9752], ["B", 0.8347, 0.8308, 0.5352], ["O", 0.3887, 0.3714, 0.9857], ["O", 0.7584, 0.9104, 0.7488], ["O", 0.7647, 0.2849, 0.4505], ["O", 0.8971, 0.9826, 0.8663], ["O", 0.6268, 0.6017, 0.9048], ["O", 0.4064, 0.7792, 0.9633], ["Hf", 0.6846, 0.1964, 0.9158], ["Hf", 0.0338, 0.8288, 0.872], ["B", 0.1421, 0.96, 0.9261], ["B", 0.7571, 0.8048, 0.6458], ["B", 0.4526, 0.5066, 0.6783], ["B", 0.5638, 0.8329, 0.6896], ["O", 0.3571, 0.9777, 0.8739], ["Hf", 0.5578, 0.8524, 0.5049], ["Hf", 0.892, 0.9543, 0.7115], ["Hf", 0.6945, 0.4583, 0.8236], ["O", 0.5233, 0.6831, 0.4863], ["Hf", 0.6328, 0.6306, 0.6189], ["O", 0.0216, 0.0467, 0.4595], ["B", 0.4351, 0.9472, 0.642], ["B", 0.6908, 0.9156, 0.7827], ["O", 0.3625, 0.2056, 0.7022], ["N", 0.4809, 0.9684, 0.4625], ["N", 0.1425, 0.0324, 0.8906], ["N", 0.9311, 0.6806, 0.8731], ["N", 0.6481, 0.7647, 0.6647], ["O", 0.5533, 0.2789, 0.467], ["O", 0.4109, 0.2624, 0.857], ["Hf", 0.5238, 0.9563, 0.8514], ["O", 0.5233, 0.6736, 0.5747], ["O", 0.5669, 0.8832, 0.7868], ["O", 0.7031, 0.261, 0.5184], ["B", 0.4768, 0.838, 0.7589], ["Hf", 0.9618, 0.0931, 0.918], ["N", 0.7305, 0.8715, 0.5225], ["B", 0.2485, 0.0388, 0.8656], ["Hf", 0.385, 0.2662, 0.488], ["B", 0.8237, 0.141, 0.5765], ["O", 0.2262, 0.9501, 0.9571], ["O", 0.2844, 0.5382, 0.5738], ["O", 0.6404, 0.1084, 0.4155], ["O", 0.5737, 0.2359, 0.7328], ["B", 0.0906, 0.3231, 0.4679], ["O", 0.9095, 0.0858, 0.8031], ["B", 0.655, 0.5844, 0.9443], ["B", 0.5197, 0.311, 0.8449], ["O", 0.7575, 0.4752, 0.7688], ["B", 0.3202, 0.4183, 0.5603], ["O", 0.9516, 0.1188, 0.7332], ["O", 0.0363, 0.8635, 0.7252], ["O", 0.5046, 0.1891, 0.5412], ["O", 0.7014, 0.7125, 0.4483], ["O", 0.187, 0.6544, 0.7622], ["B", 0.8183, 0.4258, 0.7376], ["Hf", 0.1706, 0.8482, 0.766], ["O", 0.4368, 0.4503, 0.7107], ["O", 0.7859, 0.7437, 0.6099], ["O", 0.1932, 0.7613, 0.8925], ["O", 0.0269, 0.4156, 0.4487], ["N", 0.2541, 0.1185, 0.8304], ["N", 0.5157, 0.9506, 0.6762], ["Hf", 0.9832, 0.7789, 0.6079], ["O", 0.3179, 0.3209, 0.5853], ["B", 0.1251, 0.0393, 0.6225], ["B", 0.2546, 0.5645, 0.7711], ["N", 0.281, 0.1273, 0.5135], ["O", 0.8911, 0.3448, 0.9853], ["Hf", 0.2398, 0.7198, 0.9466], ["O", 0.6089, 0.6482, 0.9761], ["B", 0.3818, 0.1612, 0.8334], ["O", 0.3532, 0.411, 0.5209], ["N", 0.0691, 0.1405, 0.9736], ["O", 0.1448, 0.0887, 0.6605], ["Hf", 0.5277, 0.1423, 0.6777], ["Hf", 0.4213, 0.3211, 0.7548], ["B", 0.7068, 0.2266, 0.7265], ["O", 0.5225, 0.7816, 0.7252], ["O", 0.1324, 0.6197, 0.4236], ["O", 0.5833, 0.2676, 0.6397], ["O", 0.3588, 0.8484, 0.7688], ["O", 0.468, 0.5654, 0.6463], ["O", 0.2612, 0.238, 0.77], ["O", 0.8572, 0.2257, 0.8995], ["O", 0.7555, 0.3517, 0.7096], ["O", 0.6191, 0.6135, 0.8348], ["B", 0.6004, 0.673, 0.8715], ["Hf", 0.0642, 0.0907, 0.5201], ["O", 0.1835, 0.0452, 0.7607], ["Hf", 0.1841, 0.1712, 0.7109], ["O", 0.9358, 0.7853, 0.5495], ["O", 0.4136, 0.0643, 0.6254], ["O", 0.057, 0.2713, 0.502], ["O", 0.6157, 0.0628, 0.8867], ["B", 0.8776, 0.1399, 0.7669], ["O", 0.268, 0.8074, 0.4507], ["O", 0.0239, 0.9101, 0.9314], ["O", 0.3818, 0.3815, 0.4232], ["O", 0.9428, 0.4363, 0.7331], ["O", 0.164, 0.096, 0.5876], ["O", 0.5335, 0.3579, 0.8057], ["O", 0.7701, 0.2021, 0.764], ["O", 0.9778, 0.6306, 0.6443], ["O", 0.5603, 0.7892, 0.872], ["O", 0.9584, 0.4178, 0.6612], ["O", 0.8521, 0.8818, 0.6572], ["B", 0.1755, 0.5699, 0.5933], ["O", 0.736, 0.4905, 0.9528], ["O", 0.6225, 0.327, 0.8683], ["O", 0.2573, 0.5416, 0.9549], ["O", 0.7241, 0.477, 0.6217], ["O", 0.7221, 0.1429, 0.6927], ["O", 0.0884, 0.8546, 0.8157], ["O", 0.1592, 0.6949, 0.5929], ["B", 0.6315, 0.1904, 0.544], ["B", 0.8943, 0.5709, 0.8655], ["Hf", 0.7553, 0.3156, 0.6456], ["O", 0.0699, 0.928, 0.6204], ["Hf", 0.3419, 0.144, 0.5734], ["O", 0.5716, 0.2268, 0.9613], ["O", 0.8739, 0.8628, 0.991], ["O", 0.7928, 0.0606, 0.9526], ["O", 0.7337, 0.9594, 0.8191], ["B", 0.2275, 0.1284, 0.7894], ["N", 0.3966, 0.8757, 0.5389], ["B", 0.8483, 0.0123, 0.8301], ["O", 0.1344, 0.9243, 0.5194], ["O", 0.4733, 0.1043, 0.813], ["Hf", 0.3591, 0.7456, 0.5788]]}, "structure_after_r2scan": {"lattice_angstrom": [[10.88, 0.0, 0.0], [0.0, 10.88, 0.0], [0.0, 0.0, 33.152]], "sites_fractional": [["Si", 0.974, 0.9822, 0.4186], ["Si", 0.2658, 0.2928, 0.4004], ["Si", 0.0357, 0.5109, 0.4093], ["Si", 0.2215, 0.7328, 0.4118], ["Si", 0.52, 0.0124, 0.4138], ["Si", 0.7226, 0.2278, 0.407], ["Si", 0.4879, 0.4792, 0.4031], ["Si", 0.7668, 0.7768, 0.4097], ["Si", 0.1257, 0.3883, 0.3604], ["Si", 0.3714, 0.1212, 0.3728], ["Si", 0.1135, 0.8756, 0.3729], ["Si", 0.3734, 0.6328, 0.371], ["Si", 0.6215, 0.3663, 0.3646], ["Si", 0.8802, 0.1256, 0.3729], ["Si", 0.6243, 0.8787, 0.3683], ["Si", 0.8744, 0.6196, 0.3748], ["Si", 0.9981, 0.2467, 0.3279], ["Si", 0.2444, 0.9969, 0.3306], ["Si", 0.9957, 0.7472, 0.33], ["Si", 0.2596, 0.5112, 0.3253], ["Si", 0.4926, 0.242, 0.327], ["Si", 0.7536, 0.0041, 0.3286], ["Si", 0.5012, 0.7508, 0.3284], ["Si", 0.7514, 0.5006, 0.3292], ["Si", 0.125, 0.125, 0.2871], ["Si", 0.375, 0.375, 0.2871], ["Si", 0.125, 0.625, 0.2871], ["Si", 0.375, 0.875, 0.2871], ["Si", 0.625, 0.125, 0.2871], ["Si", 0.875, 0.375, 0.2871], ["Si", 0.625, 0.625, 0.2871], ["Si", 0.875, 0.875, 0.2871], ["Si", 0.0, 0.0, 0.2461], ["Si", 0.25, 0.25, 0.2461], ["Si", 0.0, 0.5, 0.2461], ["Si", 0.25, 0.75, 0.2461], ["Si", 0.5, 0.0, 0.2461], ["Si", 0.75, 0.25, 0.2461], ["Si", 0.5, 0.5, 0.2461], ["Si", 0.75, 0.75, 0.2461], ["Si", 0.125, 0.375, 0.2051], ["Si", 0.375, 0.125, 0.2051], ["Si", 0.125, 0.875, 0.2051], ["Si", 0.375, 0.625, 0.2051], ["Si", 0.625, 0.375, 0.2051], ["Si", 0.875, 0.125, 0.2051], ["Si", 0.625, 0.875, 0.2051], ["Si", 0.875, 0.625, 0.2051], ["Si", 0.0, 0.25, 0.1641], ["Si", 0.25, 0.0, 0.1641], ["Si", 0.0, 0.75, 0.1641], ["Si", 0.25, 0.5, 0.1641], ["Si", 0.5, 0.25, 0.1641], ["Si", 0.75, 0.0, 0.1641], ["Si", 0.5, 0.75, 0.1641], ["Si", 0.75, 0.5, 0.1641], ["Si", 0.125, 0.125, 0.1231], ["Si", 0.375, 0.375, 0.1231], ["Si", 0.125, 0.625, 0.1231], ["Si", 0.375, 0.875, 0.1231], ["Si", 0.625, 0.125, 0.1231], ["Si", 0.875, 0.375, 0.1231], ["Si", 0.625, 0.625, 0.1231], ["Si", 0.875, 0.875, 0.1231], ["Si", 0.9968, 0.0033, 0.0861], ["Si", 0.2518, 0.249, 0.0809], ["Si", 0.0045, 0.4983, 0.0814], ["Si", 0.2512, 0.7513, 0.0811], ["Si", 0.4946, 0.0011, 0.0781], ["Si", 0.7479, 0.2483, 0.0834], ["Si", 0.5061, 0.4972, 0.0826], ["Si", 0.7456, 0.7494, 0.0792], ["Si", 0.1332, 0.3767, 0.039], ["Si", 0.3624, 0.1236, 0.0344], ["Si", 0.118, 0.887, 0.0449], ["Si", 0.3813, 0.6204, 0.042], ["Si", 0.6319, 0.3721, 0.0406], ["Si", 0.8727, 0.1213, 0.0449], ["Si", 0.6224, 0.8807, 0.0347], ["Si", 0.874, 0.6147, 0.0401], ["Si", 0.9955, 0.2464, 0.0058], ["Si", 0.1826, 0.0372, 0.9966], ["Si", 0.9837, 0.7684, 0.0075], ["Si", 0.2883, 0.4736, 0.9982], ["Si", 0.4908, 0.2664, 0.0001], ["Si", 0.7869, 0.9812, 0.9978], ["Si", 0.5043, 0.7364, 0.9977], ["Si", 0.791, 0.4539, 0.9982], ["O", 0.8963, 0.1888, 0.6225], ["O", 0.8538, 0.4636, 0.853], ["O", 0.0861, 0.4935, 0.6061], ["Hf", 0.3, 0.9368, 0.4921], ["O", 0.3197, 0.4651, 0.7692], ["B", 0.6643, 0.2633, 0.4818], ["O", 0.3716, 0.8385, 0.6239], ["B", 0.5969, 0.6385, 0.4598], ["O", 0.9223, 0.0981, 0.5561], ["O", 0.1973, 0.2768, 0.4463], ["B", 0.0126, 0.5262, 0.639], ["O", 0.724, 0.1654, 0.5848], ["B", 0.0037, 0.4021, 0.7001], ["O", 0.8663, 0.8766, 0.4278], ["O", 0.1125, 0.3456, 0.7052], ["O", 0.5813, 0.5362, 0.4369], ["O", 0.0789, 0.7097, 0.9754], ["B", 0.8186, 0.8622, 0.5408], ["O", 0.3916, 0.371, 0.9857], ["O", 0.7658, 0.9162, 0.745], ["O", 0.7508, 0.2831, 0.4522], ["O", 0.9022, 0.9789, 0.8642], ["O", 0.6396, 0.6166, 0.9046], ["O", 0.4062, 0.7772, 0.9636], ["Hf", 0.6859, 0.1905, 0.9164], ["Hf", 0.0373, 0.824, 0.8702], ["B", 0.1422, 0.9499, 0.9259], ["B", 0.7554, 0.7867, 0.6448], ["B", 0.4913, 0.4775, 0.6873], ["B", 0.5632, 0.8189, 0.6884], ["O", 0.3615, 0.9776, 0.8673], ["Hf", 0.5656, 0.847, 0.5001], ["Hf", 0.8874, 0.9712, 0.7046], ["Hf", 0.691, 0.4593, 0.8245], ["O", 0.5314, 0.6644, 0.4925], ["Hf", 0.6342, 0.6065, 0.6201], ["O", 0.0231, 0.0428, 0.4604], ["B", 0.4287, 0.9375, 0.6407], ["B", 0.6978, 0.9278, 0.7783], ["O", 0.3572, 0.1926, 0.7081], ["N", 0.4793, 0.9634, 0.4601], ["N", 0.1482, 0.024, 0.8911], ["N", 0.9249, 0.683, 0.8708], ["N", 0.6474, 0.7489, 0.6642], ["O", 0.5418, 0.2676, 0.4738], ["O", 0.4165, 0.2555, 0.8635], ["Hf", 0.5284, 0.9587, 0.8465], ["O", 0.5137, 0.6497, 0.5799], ["O", 0.57, 0.9048, 0.7823], ["O", 0.7072, 0.2387, 0.5196], ["B", 0.4785, 0.8452, 0.7563], ["Hf", 0.9632, 0.088, 0.9192], ["N", 0.7122, 0.9038, 0.5302], ["B", 0.2491, 0.0394, 0.8653], ["Hf", 0.3658, 0.2722, 0.4834], ["B", 0.856, 0.1478, 0.5857], ["O", 0.2231, 0.9414, 0.9579], ["O", 0.2736, 0.5403, 0.5709], ["O", 0.6342, 0.1104, 0.4161], ["O", 0.5787, 0.2013, 0.7348], ["B", 0.0844, 0.3229, 0.466], ["O", 0.9252, 0.086, 0.8023], ["B", 0.6628, 0.5924, 0.9444], ["B", 0.519, 0.3158, 0.8503], ["O", 0.745, 0.4533, 0.7685], ["B", 0.3128, 0.42, 0.5592], ["O", 0.9665, 0.1296, 0.7323], ["O", 0.0305, 0.8801, 0.7231], ["O", 0.5236, 0.1758, 0.5553], ["O", 0.6846, 0.7306, 0.45], ["O", 0.2005, 0.6581, 0.7546], ["B", 0.8079, 0.4091, 0.7367], ["Hf", 0.1689, 0.85, 0.7622], ["O", 0.4935, 0.4222, 0.7201], ["O", 0.7901, 0.7173, 0.6112], ["O", 0.1916, 0.7553, 0.8934], ["O", 0.0191, 0.415, 0.4476], ["N", 0.2461, 0.131, 0.8334], ["N", 0.5112, 0.9334, 0.6744], ["Hf", 0.9834, 0.7866, 0.6094], ["O", 0.3177, 0.3268, 0.5856], ["B", 0.1262, 0.0468, 0.625], ["B", 0.2598, 0.5605, 0.7622], ["N", 0.287, 0.1303, 0.5144], ["O", 0.8909, 0.3439, 0.9856], ["Hf", 0.2384, 0.7167, 0.948], ["O", 0.6115, 0.6517, 0.9761], ["B", 0.3711, 0.177, 0.8343], ["O", 0.3437, 0.4091, 0.5197], ["N", 0.0671, 0.1351, 0.974], ["O", 0.1435, 0.0962, 0.663], ["Hf", 0.514, 0.125, 0.6807], ["Hf", 0.4248, 0.2904, 0.7603], ["B", 0.7094, 0.2058, 0.7261], ["O", 0.5284, 0.7762, 0.7261], ["O", 0.1308, 0.6173, 0.4248], ["O", 0.5735, 0.2528, 0.6458], ["O", 0.3615, 0.8597, 0.7663], ["O", 0.4887, 0.5386, 0.6552], ["O", 0.2421, 0.2431, 0.7723], ["O", 0.8582, 0.2186, 0.8999], ["O", 0.7508, 0.3319, 0.708], ["O", 0.6299, 0.6224, 0.8345], ["B", 0.6138, 0.6838, 0.8707], ["Hf", 0.07, 0.0909, 0.5198], ["O", 0.1812, 0.0434, 0.7645], ["Hf", 0.1681, 0.1766, 0.7147], ["O", 0.923, 0.8193, 0.5532], ["O", 0.4049, 0.0579, 0.6274], ["O", 0.0608, 0.2728, 0.5013], ["O", 0.6152, 0.0701, 0.8808], ["B", 0.8914, 0.1395, 0.7663], ["O", 0.264, 0.8038, 0.4517], ["O", 0.0219, 0.9045, 0.9298], ["O", 0.3784, 0.3817, 0.4221], ["O", 0.9307, 0.4299, 0.7328], ["O", 0.1704, 0.0994, 0.5904], ["O", 0.5228, 0.3703, 0.8122], ["O", 0.7775, 0.1885, 0.7633], ["O", 0.9964, 0.6442, 0.6488], ["O", 0.5719, 0.801, 0.8698], ["O", 0.9613, 0.4318, 0.6619], ["O", 0.8442, 0.8745, 0.6542], ["B", 0.1637, 0.5763, 0.589], ["O", 0.7419, 0.4969, 0.9527], ["O", 0.6257, 0.3313, 0.8717], ["O", 0.2563, 0.5385, 0.9553], ["O", 0.7251, 0.4498, 0.6209], ["O", 0.7332, 0.1198, 0.6928], ["O", 0.0954, 0.8414, 0.8133], ["O", 0.1519, 0.7016, 0.5886], ["B", 0.6458, 0.1906, 0.5519], ["B", 0.895, 0.5707, 0.8634], ["Hf", 0.75, 0.2864, 0.6439], ["O", 0.0655, 0.9365, 0.624], ["Hf", 0.3481, 0.1495, 0.5745], ["O", 0.5695, 0.2213, 0.9608], ["O", 0.8744, 0.8608, 0.9907], ["O", 0.7896, 0.0543, 0.9525], ["O", 0.7417, 0.9665, 0.8153], ["B", 0.2176, 0.1324, 0.792], ["N", 0.407, 0.8607, 0.5349], ["B", 0.8582, 0.0129, 0.828], ["O", 0.1442, 0.9274, 0.522], ["O", 0.4503, 0.1438, 0.8037], ["Hf", 0.3585, 0.7383, 0.5757]]}, "definitions": "The barrier for holes is the channel's valence edge less the insulator's, and that for electrons is the insulator's conduction edge less the channel's. By our own rule, the glass's valence edge passes over one filled level for every 20 anions, which in oxides usually puts it 0.2 to 0.7 eV under the highest, and with nitrogen can put it further. Its conduction edge passes over up to as many empty levels that are spread over fewer than ten atoms.", "run_times": ["r²SCAN and HSE06 on the channel's crystal in our DFT code (8 atoms): 26 s on 16 vCPUs (Intel Xeon).", "melt, quench and vibrations of the glass with PET-MAD, 6 runs (118 atoms): 1,374 to 3,660 s each on 4 vCPUs (AMD EPYC, Intel Xeon).", "r²SCAN relaxation of the glass in our DFT code, 6 runs (118 atoms): 161 to 790 s each on 16 vCPUs (AMD EPYC, Intel Xeon).", "levels of the glass in our DFT code, once with HSE06 and twice with dielectric-dependent PBE0, 6 runs (118 atoms): 433 to 765 s each on 16 vCPUs (AMD EPYC, Intel Xeon).", "melt and quench of the insulator on the channel with PET-MAD, 10 runs (234 atoms): 495 to 1,860 s each on 16 vCPUs (AMD EPYC, Intel Xeon).", "r²SCAN relaxation of the stack in our DFT code, 10 runs (234 atoms): 176 to 423 s each on 16 vCPUs (AMD EPYC, Intel Xeon)."]}